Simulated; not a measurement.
{"material": "amorphous Si₁₀Te₉₀", "nominal_atomic_percent": {"Si": 10.0, "Te": 90.0}, "how_its_cells_were_made": "A learned potential (a NEP) cooled 6 melts of about 100 atoms (starting temperature 1200 K) at 0.7 K/ps, under 0.3 GPa, and another, PET-MAD, annealed them. VASP, in r²SCAN+rVV10 without spin, then relaxed each glass's atoms and volume at 0 K. The melts were cooled under a load, which was chosen to bring six trial glasses near their measured densities. So fast a quench leaves more disorder than a real glass has, and the composition may really crystallise or unmix.", "cell": "Number 1 of 6. One cell's values scatter about the glass's.", "atoms_in_the_cell": {"Si": 10, "Te": 90}, "structure": {"method": "A learned potential's quench, last relaxed in r²SCAN+rVV10 by our DFT code.", "cubic_cell_side_angstrom": 15.395, "positions_angstrom": {"Si": [[13.95, 12.5, 11.58], [5.16, 3.8, 14.17], [9.18, 15.07, 4.66], [3.89, 13.24, 10.87], [5.35, 2.51, 0.73], [13.39, 2.57, 9.86], [3.39, 9.76, 1.35], [9.02, 12.99, 3.54], [3.25, 7.06, 7.68], [1.75, 13.22, 5.91]], "Te": [[7.43, 5.42, 10.71], [4.12, 13.17, 6.8], [3.65, 10.69, 10.56], [12.85, 2.57, 0.56], [11.69, 12.22, 10.45], [3.56, 3.33, 7.39], [13.77, 6.19, 0.65], [8.43, 11.43, 13.82], [13.46, 11.66, 6.25], [9.93, 3.69, 4.45], [1.13, 11.63, 4.02], [1.04, 9.62, 14.05], [15.08, 14.69, 11.31], [7.54, 2.62, 6.47], [4.95, 14.22, 14.54], [6.74, 11.99, 4.07], [1.03, 3.64, 11.88], [1.79, 9.17, 7.72], [3.68, 0.59, 0.98], [0.15, 10.58, 11.13], [8.39, 12.97, 7.9], [10.12, 15.14, 13.31], [13.07, 12.08, 13.95], [10.59, 1.23, 3.25], [0.16, 12.03, 15.23], [3.36, 1.62, 5.26], [3.92, 9.4, 5.04], [10.34, 14.75, 10.56], [10.65, 8.91, 0.95], [8.19, 7.97, 3.85], [5.02, 4.1, 2.65], [5.48, 7.73, 6.69], [6.43, 1.35, 8.71], [5.43, 7.32, 11.15], [10.59, 7.91, 13.71], [11.4, 3.76, 8.83], [14.61, 2.5, 2.77], [12.96, 9.1, 12.67], [10.41, 14.56, 6.82], [13.68, 6.8, 10.95], [7.6, 4.54, 14.03], [3.35, 5.95, 9.95], [7.32, 7.27, 15.07], [3.05, 12.18, 2.07], [13.38, 8.79, 1.45], [10.64, 11.15, 4.29], [0.01, 4.03, 9.24], [5.05, 8.37, 2.68], [2.09, 5.42, 6.12], [0.24, 12.52, 7.82], [14.25, 0.55, 14.58], [13.28, 14.22, 3.4], [7.81, 1.84, 0.79], [8.42, 2.0, 10.5], [13.81, 0.33, 8.78], [9.64, 13.38, 1.13], [4.48, 2.51, 12.12], [12.58, 9.72, 7.97], [8.05, 5.8, 2.07], [6.43, 13.45, 11.04], [4.31, 10.09, 14.43], [13.86, 5.12, 3.45], [8.22, 9.47, 11.92], [14.61, 3.76, 6.25], [1.38, 8.31, 1.25], [6.84, 0.53, 4.85], [6.4, 10.74, 9.94], [11.01, 5.28, 2.36], [15.32, 14.88, 1.66], [7.87, 5.76, 8.01], [7.1, 14.64, 1.51], [13.46, 2.73, 12.44], [0.98, 0.24, 5.54], [10.69, 2.44, 13.16], [11.18, 5.59, 11.17], [8.06, 10.77, 6.22], [12.32, 11.92, 2.14], [6.67, 0.81, 12.57], [3.02, 14.61, 8.93], [3.64, 5.77, 14.58], [9.74, 7.89, 7.81], [6.89, 10.26, 0.46], [12.47, 1.93, 6.63], [10.53, 7.13, 5.25], [13.55, 7.19, 6.99], [15.36, 6.01, 13.09], [2.32, 3.27, 2.64], [1.62, 4.07, 15.31], [0.25, 8.24, 5.58], [2.67, 14.26, 12.79]]}}, "density": {"method": "The volume that VASP's r²SCAN+rVV10 gave after the learned potential's quench.", "known_error": "It was about 4% under the measured density in 32 chalcogenide glasses and films.", "g_per_cm3": 5.35}, "thermal_conductivity": {"method": "Calculated by the harmonic theory of Allen and Feldman, in r²SCAN+rVV10 without spin, by our plane-wave PAW DFT code. That relaxed the cell's atoms again at its volume, to 0.003 eV/Å, and found its force constants by perturbation theory, at 300 eV and Γ. They were interpolated to 4×4×4 wavevectors. The long-ranged forces of the Born charges are left out in this cell, and the levels there are smeared by 0.05 eV. A mode's diffusivity sums its couplings to the others by the heat flux, and we gave that sum's delta function a Gaussian's standard deviation of 0.26 meV, which is four spacings of the lower half of the modes. The modes have Bose–Einstein statistics, and the structure is frozen at every temperature. Anharmonicity, the long free paths of sound waves, any electrons' heat and a film's interfaces are left out.", "known_error": "It usually reads low, and it failed its check on changes. For about 35 chalcogenide glasses and films at room temperature, it gave a median of about 0.75 of the measured value, and 0.6 to 1.15 for eight in ten. Most bulk selenides read about 0.7, as did Ge₂Sb₂Te₅, the best-measured film, while one laboratory's films and two Te-rich glasses mostly read high. It followed the changes among bulk Ge–Ga–Se glasses, but among like tellurides it did worse than assuming none. Other temperatures are unchecked, and many such glasses soften or crystallise below 600 K.", "at_300_k_w_per_m_k": 0.126, "along_x_y_and_z_at_300_k_w_per_m_k": [0.131, 0.126, 0.122], "by_temperature_w_per_m_k": {"100 K": 0.12, "150 K": 0.124, "200 K": 0.125, "250 K": 0.126, "300 K": 0.126, "400 K": 0.127, "500 K": 0.127, "600 K": 0.127}, "notes_on_the_results": {"cautions": ["Its response to a field was very uneven, or off by over 10% by the program's estimate, so it was run again without the field."]}}, "run_times": ["r²SCAN+rVV10 relaxation, perturbation theory with a field and Allen–Feldman sums in our DFT code (100 atoms): 3,231 s on 16 vCPUs (AMD EPYC).", "r²SCAN+rVV10 relaxation, perturbation theory and Allen–Feldman sums in our DFT code (100 atoms): 3,241 s on 16 vCPUs (AMD EPYC)."]}